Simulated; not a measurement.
{"formula": "Mo4Fe3", "space_group": "P6/mmm", "property": "plasma frequency and Fermi velocity", "method": {"name": "r²SCAN", "program": "The DFT code and BoltzTraP2 26.3.1", "known_error": "In our tests on 28 metals, its plasma frequencies missed the measured ones by 13% in the median and were mostly too high, most of all in the magnets Fe and FeSn, at 1.7 and 2.6 times the measured."}, "notes": ["BoltzTraP2 interpolated the bands from 600 irreducible k-points. The sums over the Fermi surface are at 300 K, without spin–orbit coupling. The plasma frequency is Drude's, unscreened. All electrons are taken to have one mean free path λ, which isn't calculated. Correlations that make electrons heavier are left out.", "These are the figures of the magnetic order that is given, and can change much with that order.", "The remaining notes are on the crystal's structure and ground state.", "r²SCAN puts the magnetic metals Cr, Fe and Co too low in energy beside many of their compounds, so one that has been made can seem unstable, most of all where that element is among its competing phases.", "r²SCAN can give a metal moments that are too large, or that the real one lacks, and can choose the wrong order."], "values": {"plasma_frequency_eV": 3.33, "rms_fermi_velocity_1e5_m_per_s": 2.45, "resistivity_times_mean_free_path_1e-16_ohm_m2": 12.2, "lowest_plasma_frequency_eV": 3.17, "highest_plasma_frequency_eV": 3.41, "resistivity_times_mean_free_path_along_best_axis_1e-16_ohm_m2": 11.6, "resistivity_times_mean_free_path_along_worst_axis_1e-16_ohm_m2": 13.9}, "structure": {"cell": {"a": 4.788, "c": 4.855}, "sites": [["Mo", "2c", "1/3", "2/3", 0], ["Mo", "2e", 0, 0, 0.2415], ["Fe", "3g", 0.5, 0, 0.5]], "relaxed_in": "r²SCAN", "starting_structure": "a calculated one from the Alexandria database"}, "ground_state": {"method": "r²SCAN", "program": "dft", "energy_above_hull_meV_per_atom": 137, "magnetic_order": "antiferromagnetic"}, "notes_on_the_results": {"notes": ["The plasma frequency is 3.41 eV in the ab plane and 3.17 along c, with a root mean square of 3.33. On their own k-mesh, these sums have 0.97 states per eV and atom at the Fermi level.", "The resistivity times λ is 11.6 × 10⁻¹⁶ Ω m² in the ab plane and 13.9 along c, with a harmonic mean of 12.2."]}, "run_times": {"this_property": ["r²SCAN single point with band energies, 8 runs (14 atoms, 605 k-points, spin-polarised): from 16 s (bands at 96 k-points) to 73 s (bands at 320 k-points) on 16 vCPUs (AMD EPYC), summing to 5.8 min.", "BoltzTraP2, band interpolation and Boltzmann transport, 4 runs (14 atoms, 20 bands): from 5 s (42 irreducible k-points) to 9 s (600 irreducible k-points) on 4 vCPUs (AMD EPYC), summing to 27 s.", "Together these used 95 vCPU-minutes."]}}